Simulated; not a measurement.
{"subject": "a clean grain boundary", "material": "MgO (rock salt)", "boundary": "Σ5 (310)[001] symmetric tilt boundary", "method": "Plane-wave PAW DFT in our DFT code, at 0 K, without vibrations or spin–orbit coupling. The cell is a periodic bicrystal of 98 atoms, with two equivalent boundaries about 18 Å apart. r²SCAN relaxed its atoms (to 0.01 eV/Å, from a shaken start in place of the program's test for saddles) and its third vector, with the other two held at r²SCAN's bulk lattice. The boundary's energy is the bicrystal's excess over the perfect crystal, on the same k-points in the plane. The work of separation is the energy to part one boundary into two faces in the same repeat, so it has no plastic work and no larger reconstruction. The faces are as the cut leaves them, and may keep part of the boundary. r²SCAN relaxed the faces on a coarser mesh, and their energy is on the bicrystal's. The values in HSE06 and PBEsol are single points on r²SCAN's structures, scaled evenly to each method's own bulk volume. The bicrystal's mesh has 16 k-points (12 in HSE06), a Gaussian smearing of 0.01 eV is extrapolated to none, and the smooth cutoff's middle is 540 eV in r²SCAN, 510 eV in HSE06 and 510 eV in PBEsol. The search for lower electronic states was on for these energies.", "search": "Potentials only proposed the structures. 465 trials, many with annealing, varied the grains' slide and the boundary's number of atoms, in repeats of up to 4 coincidence cells, at the crystal's own composition. Most ran on the learned potential NEP89, and the learned potential PET-MAD ranked the best. The first two searches, which were independent, ended on the same energy. r²SCAN relaxed 5 candidates, and this is the lowest that ended soundly, or the simplest within 0.003 J/m² plus 0.7% of it. The cut is the weakest that the potential found among 29 flat and wavy ones.", "lab_check": "Too few measurements could be compared to pass or fail our energies of oxides' boundaries. The mean error of r²SCAN was 0.83 J/m² for 2 loosely measured polycrystals, MgO and Al₂O₃ (45% of their size). Two or three ordered boundaries stood for each.", "our_tests": "These are of samples from all our crystals. Of 62 boundaries searched again, about three times as long and from other seeds, 4 fell by 3 to 5% in energy and no other by over 1%. In 30, grains 1.7 times as thick changed the energy by 1.3% on average (at most 6.5%), and the excess volume by 0.03 Å (10% of its mean). Relaxing 13 again, with no symmetry and the program's own tolerances and test for saddles, left 12 within 0.5%, while one grain of the other transformed. On six, VASP's r²SCAN was within 3% of our DFT code's in the work of separation, and in the energy within 4%, or 0.003 J/m² for a twin of 0.02.", "doubts": ["Its work of separation is an upper bound, as a larger repeat or a further search may find a weaker cut."], "geometry": {"relation": "The upper grain is the lower one turned by 180° about the boundary's normal.", "disorientation_deg": 36.9, "lower_grain's_directions": {"x": "[001]", "y": "[1-30]"}, "r²SCAN_lattice_constants_A": [4.204, 4.204, 4.204], "in_series": ["symmetric tilt about [001], at 36.9° (the tilt angle, which is 0° on (100))", "the misorientation of the (310) twin, on other planes through [001], at 0.0° (the plane's inclination to (310))"]}, "boundary_energy_J_m2": {"r²SCAN": 1.704, "HSE06": 1.581, "PBEsol": 1.617}, "work_of_separation_J_m2": {"r²SCAN": 1.51, "HSE06": 1.39, "PBEsol": 1.39}, "agreement": "The methods agree on the sign of the boundary's energy, and span 7% of r²SCAN's value. The methods agree on the sign of the work of separation, and span 8% of r²SCAN's value.", "r²SCAN_form": {"about": "A bond joins unlike atoms within 2.63 Å, so any between like atoms go uncounted. An atom is disturbed if its nearest shells, of twelve or more atoms, lie, as a root mean square, over a tenth of the shortest bond from their places in either grain. A hole's radius is the distance from its middle to the nearest nucleus. Counts are for one boundary.", "excess_volume_A3_per_A2": 1.29, "repeat_in_coincidence_cells": 1, "repeat's_area_A2": 27.9, "the_boundary's_plane_is": "a glide plane", "disturbed_atoms_per_nm2": 57.3, "net_bonds_missing_per_nm2": 21.5, "bonds_cut_in_separation_per_nm2": 7.2, "shortest_distances_A": {"bicrystal": {"Mg–Mg": 2.87, "Mg–O": 1.97, "O–O": 2.89}, "bulk": {"Mg–Mg": 2.97, "Mg–O": 2.1, "O–O": 2.97}}, "roomiest_hole's_radius_A": {"bicrystal": 2.68, "bulk": 1.82}}, "r²SCAN_sites": {"about": "The 8 most disturbed of the boundary's unlike sites, and then the bulk's.", "columns": ["element", "height_over_the_boundary_A", "in_each_repeat", "bonds", "shortest_bond_A", "mean_bond_A", "voronoi_volume_A3", "bader_charge_e"], "rows": [["Mg", 0.98, 2, 5, 1.97, 2.05, 11.6, 1.74], ["O", 0.99, 2, 5, 1.97, 2.05, 11.7, -1.74], ["Mg", 1.7, 2, 5, 2.0, 2.06, 11.8, 1.74], ["O", 1.66, 2, 5, 1.99, 2.06, 12.1, -1.74], ["Mg", 2.39, 2, 5, 1.99, 2.06, 12.7, 1.74], ["O", 2.34, 2, 5, 2.0, 2.07, 13.1, -1.73], ["Mg", 2.85, 2, 6, 2.04, 2.11, 9.4, 1.75], ["O", 2.86, 2, 6, 2.07, 2.12, 9.6, -1.75], ["Mg", "bulk", null, 6, 2.1, 2.1, 9.3, 1.74], ["O", "bulk", null, 6, 2.1, 2.1, 9.3, -1.74]]}, "band_edges_eV": {"about": "The bicrystal's levels are of its sampled k-points alone, which can miss their extremes by tenths of an eV, and a level within about 0.05 eV of an edge can't be told from it. The grains' edges are the perfect crystal's, aligned by the potentials at the atoms in their middles, and where the grains differ, the edge nearer to midgap is taken, and their offset alone narrows the cell's gap. A level beyond its edge, or a gap wider than the crystal's, comes from that sampling or the thin grains, and means only that no level was found in the gap there.", "r²SCAN": {"gap": 4.13, "the_perfect_crystal's_gap": 5.69, "highest_filled_level_over_the_valence_edge": 0.02, "lowest_empty_level_over_the_conduction_edge": -1.54}, "HSE06": {"gap": 5.11, "the_perfect_crystal's_gap": 6.55, "highest_filled_level_over_the_valence_edge": 0.01, "lowest_empty_level_over_the_conduction_edge": -1.43}, "PBEsol": {"gap": 3.5, "the_perfect_crystal's_gap": 4.62, "highest_filled_level_over_the_valence_edge": 0.01, "lowest_empty_level_over_the_conduction_edge": -1.1}}, "r²SCAN_other_forms": [{"repeat_in_coincidence_cells": 2, "boundary_energy_J_m2": 1.9, "excess_volume_A3_per_A2": 1.1}, {"repeat_in_coincidence_cells": 1, "boundary_energy_J_m2": 1.941, "excess_volume_A3_per_A2": 0.9}], "r²SCAN_structure": {"about": "The relaxed bicrystal, in Cartesian Å. One boundary lies at z = 17.65, and the other at about 0.", "cell": [[4.204, 0.0, 0.0], [0.0, 6.647, 0.0], [-2.102, -1.994, 35.155]], "atoms": ["Mg 2.10 0.43 0.72", "O 0.00 0.47 0.73", "O 2.10 5.21 1.40", "Mg 0.00 5.23 1.44", "O 0.00 3.33 2.08", "Mg 2.10 3.35 2.13", "Mg 0.00 1.35 2.59", "O 2.10 1.34 2.60", "Mg 2.10 5.98 3.39", "O 0.00 5.98 3.39", "Mg 0.00 3.98 4.07", "O 2.10 3.98 4.08", "O 0.00 1.99 4.69", "Mg 2.10 1.99 4.70", "Mg 0.00 0.01 5.35", "O 2.10 0.01 5.36", "O 0.00 4.65 6.04", "Mg 2.10 4.65 6.05", "Mg 0.00 2.65 6.70", "O 2.10 2.65 6.70", "O 0.00 0.66 7.36", "Mg 2.10 0.67 7.36", "O 2.10 5.32 8.03", "Mg 0.00 5.32 8.03", "O 0.00 3.32 8.69", "Mg 2.10 3.32 8.69", "Mg 0.00 1.33 9.36", "O 2.10 1.33 9.36", "Mg 2.10 5.98 10.03", "O 0.00 5.98 10.03", "O 2.10 3.99 10.69", "Mg 0.00 3.99 10.69", "Mg 2.10 1.99 11.34", "O 0.00 1.99 11.35", "O 2.10 -0.01 12.03", "Mg 0.00 -0.01 12.03", "Mg 2.10 4.66 12.69", "O 0.00 4.66 12.70", "O 2.10 2.67 13.31", "Mg 0.00 2.67 13.32", "O 0.00 0.67 14.00", "Mg 2.10 0.67 14.00", "O 2.10 5.30 14.79", "Mg 0.00 5.30 14.80", "Mg 2.10 3.29 15.26", "O 0.00 3.31 15.30", "Mg 0.00 1.42 15.95", "O 2.10 1.44 15.99", "O 0.00 -0.47 16.66", "Mg 2.10 -0.43 16.67", "Mg 0.00 -0.43 18.63", "O 2.10 -0.47 18.64", "O 0.00 1.44 19.31", "Mg 2.10 1.42 19.35", "O 2.10 3.31 20.00", "Mg 0.00 3.29 20.04", "Mg 2.10 5.30 20.50", "O 0.00 5.30 20.51", "Mg 0.00 0.67 21.30", "O 2.10 0.66 21.30", "Mg 2.10 2.67 21.98", "O 0.00 2.67 21.99", "O 2.10 4.66 22.60", "Mg 0.00 4.66 22.61", "Mg 2.10 -0.01 23.27", "O 0.00 -0.01 23.27", "O 2.10 1.99 23.95", "Mg 0.00 1.99 23.96", "Mg 2.10 3.99 24.61", "O 0.00 3.99 24.61", "O 2.10 -0.66 25.27", "Mg 0.00 -0.67 25.27", "O 0.00 1.33 25.94", "Mg 2.10 1.33 25.94", "O 2.10 3.33 26.61", "Mg 0.00 3.33 26.61", "Mg 2.10 -1.33 27.27", "O 0.00 -1.33 27.27", "O 2.10 0.66 27.93", "Mg 0.00 0.66 27.93", "Mg 2.10 2.66 28.59", "O 0.00 2.66 28.59", "O 2.10 4.66 29.28", "Mg 0.00 4.66 29.28", "Mg 2.10 -0.01 29.93", "O 0.00 -0.01 29.94", "O 2.10 1.99 30.56", "Mg 0.00 1.98 30.57", "O 0.00 3.99 31.24", "Mg 2.10 3.98 31.25", "O 2.10 -0.65 32.03", "Mg 0.00 -0.64 32.05", "Mg 2.10 1.36 32.51", "O 0.00 1.34 32.55", "Mg 0.00 3.23 33.19", "O 2.10 3.22 33.23", "O 0.00 -1.52 33.91", "Mg 2.10 -1.56 33.92"]}, "run_times": ["search for the boundary's low forms, on the learned potential NEP89 (in LAMMPS) and the learned potential PET-MAD, 2 runs: 443 to 475 s each on 16 vCPUs (AMD EPYC).", "r²SCAN relaxation of the bulk, in our DFT code (2 atoms): 5 s on 16 vCPUs (AMD EPYC).", "r²SCAN relaxation of one form of the boundary, with single points of it and of the perfect crystal, in our DFT code, 4 runs (94 to 184 atoms): 56 to 91 s each on 16 vCPUs (AMD EPYC).", "r²SCAN relaxation of one form of the boundary, with single points of it and of the perfect crystal, in our DFT code (364 atoms): 119 s on 32 vCPUs (AMD EPYC).", "choice of the supercell (392 atoms): 1 s on 16 vCPUs (AMD EPYC).", "r²SCAN relaxation of the boundary's supercell, in our DFT code, 2 runs (392 atoms): 20 to 37 s each on 32 vCPUs (AMD EPYC).", "search for the weakest cut, on the learned potential PET-MAD (98 atoms): 132 s on 16 vCPUs (AMD EPYC).", "r²SCAN relaxation and single point of the cleaved cell, in our DFT code (98 atoms): 91 s on 16 vCPUs (AMD EPYC).", "r²SCAN single points of the bicrystal and the perfect crystal, in our DFT code, 2 runs (94 to 98 atoms): 91 to 127 s each on 16 vCPUs (AMD EPYC).", "HSE06 relaxation of the bulk, in our DFT code (2 atoms): 25 s on 16 vCPUs (AMD EPYC).", "HSE06 single points of the bicrystal and the perfect crystal, in our DFT code (98 atoms): 44 s on one H200.", "HSE06 single point of the cleaved cell, in our DFT code (98 atoms): 38 s on one H200.", "PBEsol relaxation of the bulk, in our DFT code (2 atoms): 5 s on 16 vCPUs (AMD EPYC).", "PBEsol single points of the bicrystal and the perfect crystal, in our DFT code (98 atoms): 137 s on 16 vCPUs (Intel Xeon).", "PBEsol single point of the cleaved cell, in our DFT code (98 atoms): 59 s on 16 vCPUs (AMD EPYC).", "r²SCAN single points of the bicrystal and the perfect crystal, in our DFT code (184 atoms): 105 s on 32 vCPUs (AMD EPYC)."]}